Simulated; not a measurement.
{"formula": "FeTe2O5", "space_group": "Pna2_1", "property": "Bader charges", "method": {"name": "r²SCAN+U (U = 2.5 eV on Fe), with Bader's analysis of the density", "program": "our DFT code", "known_error": "In our tests on over 100 crystals, our DFT code's and VASP's mean charges of an element differed by 0.01 e in the median, and by about 0.3 e at most, in perchlorates, where our DFT code's match a calculation with all the electrons."}, "notes": ["A Bader charge is not an oxidation state: in a salt it's usually smaller, and in an alloy it also counts how the atoms share the space.", "Our own script averages the atoms' charges, and gives any maximum of the density on a bond between two like atoms of a non-metal or metalloid to those atoms.", "The values leave out spin–orbit coupling.", "The remaining notes are on the crystal's structure and ground state.", "In our tests on oxides, the gap in r²SCAN with a U missed measured ones by 0.5 eV on average, and was about as often too wide as too narrow.", "r²SCAN+U can choose the wrong magnetic order, or give one to a crystal that really has none.", "With a U, an order of the d orbitals can distort a crystal far more than it really does."], "values": {"mean_charges_e": {"Fe": 1.54, "Te": 2.38, "O": -1.26}, "mean_basin_volumes_Å3": {"Fe": 9.9, "Te": 17.6, "O": 15.0}}, "structure": {"cell": {"a": 6.105, "b": 10.836, "c": 7.277}, "sites": [["Fe", "4a", 0.2485, 0.1936, 0], ["Te", "4a", 0.0116, 0.4059, 0.363], ["Te", "4a", 0.0143, 0.9046, 0.1297], ["O", "4a", 0.0533, 0.3199, 0.1428], ["O", "4a", 0.0536, 0.8181, 0.3475], ["O", "4a", 0.1792, 0.545, 0.3065], ["O", "4a", 0.1861, 0.0422, 0.1897], ["O", "4a", 0.2488, 0.815, 0.9935]], "relaxed_in": "r²SCAN+U (U = 2.5 eV on Fe)", "starting_structure": "a calculated one from the Alexandria database"}, "ground_state": {"method": "r²SCAN+U", "program": "our DFT code", "energy_above_hull_meV_per_atom": 23, "magnetic_order": "antiferromagnetic"}, "notes_on_the_results": {"notes": ["The remaining notes are on the crystal's structure and ground state.", "The crystal's relaxation began in space group Pbcn with 32 atoms in the primitive cell, and didn't keep that symmetry."]}, "run_times": {"this_property": ["Our DFT code, r²SCAN+U single point with Bader charges (32 atoms, 90 k-points, spin-polarised): 2.2 min on 16 vCPUs (AMD EPYC)."]}}